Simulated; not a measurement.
{"material": "amorphous Si₆₃Al₁₇Ca₁₀Ge₁₀ oxide", "nominal_atomic_percent": {"Al": 6.04, "Ca": 3.55, "Ge": 3.55, "O": 64.48, "Si": 22.38}, "how_its_cells_were_made": "The learned potential PET-MAD-S 1.6 cooled 6 melts of about 100 atoms (starting temperature 4000 to 4200 K) at 88 to 93 K/ps, with its pressure corrected to DFT's, to 45% of their starting temperature, and then to 300 K in a few ps. VASP, in r²SCAN+rVV10 without spin, then relaxed each glass's atoms and volume at 0 K. Springs kept the hot anions from pairing. So fast a quench leaves more disorder than a real glass has, and the composition may really crystallise or unmix.", "cell": "Number 2 of 6. One cell's values scatter about the glass's.", "atoms_in_the_cell": {"Al": 6, "Ca": 4, "Ge": 3, "O": 63, "Si": 22}, "structure": {"method": "A learned potential's quench, last relaxed in r²SCAN+rVV10 by our DFT code.", "cubic_cell_side_angstrom": 11.074, "positions_angstrom": {"Al": [[5.38, 7.38, 9.26], [5.41, 9.68, 4.68], [3.57, 0.75, 9.72], [6.33, 1.33, 0.41], [3.71, 3.5, 2.86], [7.26, 10.94, 2.82]], "Ca": [[10.78, 9.1, 5.13], [7.06, 7.57, 6.74], [3.96, 6.6, 1.65], [2.53, 10.05, 2.47]], "Ge": [[10.58, 0.62, 9.16], [6.72, 3.82, 2.37], [5.42, 9.79, 0.32]], "O": [[3.72, 1.36, 8.13], [10.23, 1.65, 10.5], [7.13, 4.8, 0.97], [1.16, 0.13, 9.35], [6.57, 2.39, 10.16], [6.89, 0.9, 8.07], [2.16, 6.32, 8.32], [7.67, 5.08, 6.07], [9.04, 8.3, 2.65], [9.32, 3.39, 0.98], [10.6, 1.08, 4.86], [7.97, 4.07, 3.59], [0.26, 7.13, 6.61], [9.63, 10.29, 9.56], [3.86, 10.53, 4.31], [1.84, 6.63, 10.99], [8.92, 0.12, 3.09], [9.91, 5.01, 7.36], [5.21, 4.44, 2.94], [4.54, 1.77, 5.61], [2.73, 4.1, 4.11], [2.57, 4.33, 9.87], [8.25, 7.69, 0.14], [6.83, 10.75, 1.09], [4.87, 8.04, 5.06], [3.11, 3.58, 6.76], [6.68, 2.14, 1.91], [2.05, 7.76, 2.23], [6.79, 9.23, 3.5], [3.85, 1.76, 3.0], [0.42, 10.34, 3.3], [4.47, 8.99, 1.51], [10.87, 1.57, 2.11], [7.99, 3.41, 8.27], [5.87, 8.83, 10.07], [7.42, 6.61, 3.94], [9.83, 5.73, 4.82], [9.11, 2.92, 5.94], [7.89, 9.51, 7.82], [3.2, 4.09, 1.29], [2.58, 8.29, 6.59], [4.21, 6.45, 10.17], [4.93, 0.39, 10.88], [10.48, 9.66, 7.17], [9.39, 5.89, 1.71], [3.44, 5.98, 5.77], [10.35, 1.42, 7.62], [9.39, 7.7, 8.79], [1.63, 9.35, 0.21], [1.15, 8.57, 8.84], [6.04, 0.45, 3.94], [3.35, 10.07, 9.52], [6.09, 10.07, 6.24], [2.82, 1.87, 10.82], [5.54, 3.12, 7.69], [8.63, 8.43, 5.27], [8.98, 5.43, 10.23], [8.41, 0.37, 6.06], [0.81, 3.4, 0.52], [1.02, 4.78, 5.87], [7.0, 6.7, 8.98], [4.89, 7.4, 7.57], [10.77, 7.87, 0.76]], "Si": [[9.66, 1.4, 6.13], [10.61, 2.45, 0.77], [10.46, 0.5, 3.29], [1.5, 7.61, 7.6], [3.95, 7.43, 6.24], [8.39, 6.89, 9.78], [4.52, 0.97, 4.22], [8.64, 4.07, 6.98], [1.81, 9.76, 9.71], [9.45, 9.27, 8.3], [7.97, 8.16, 3.86], [7.27, 10.8, 7.02], [1.29, 7.85, 0.83], [2.71, 5.92, 9.8], [2.37, 3.36, 0.1], [10.8, 5.64, 6.15], [2.61, 4.59, 5.61], [4.19, 2.43, 7.06], [8.73, 4.83, 0.65], [8.25, 5.34, 4.53], [9.35, 7.46, 1.32], [6.71, 2.44, 8.57]]}}, "density": {"method": "The volume that VASP's r²SCAN+rVV10 gave after the learned potential's quench.", "known_error": "It was 4% from the measured density (root mean square) in 45 oxide glasses and dense films.", "g_per_cm3": 2.65}, "thermal_conductivity": {"method": "Calculated by the harmonic theory of Allen and Feldman, in r²SCAN+rVV10 without spin, by our plane-wave PAW DFT code. That relaxed the cell's atoms again at its volume, to 0.003 eV/Å, and found its force constants by perturbation theory, at 500 eV and Γ. They were interpolated to 4×4×4 wavevectors, with the long-ranged forces of the Born charges. A mode's diffusivity sums its couplings to the others by the heat flux, and we gave that sum's delta function a Gaussian's standard deviation of 1.4 meV, which is four spacings of the lower half of the modes. The modes have Bose–Einstein statistics, and the structure is frozen at every temperature. Anharmonicity, the long free paths of sound waves, any electrons' heat and a film's interfaces are left out.", "known_error": "It usually reads low, and it failed its check on films. For about 55 bulk oxide glasses at room temperature, it gave a median 0.8 of the measured value, and 0.65 to 1.1 for eight in ten. About a quarter of those were measured as diffusivities, which we multiplied by our own heat capacities. For 19 oxide and nitride films the median was 0.8 too, but that range was 0.5 to 1.6, and it predicted the changes between one laboratory's films no better than assuming none. In–Zn and In–Ga–Zn oxides read 0.45 to 0.75, and no oxide of Hf or Zr could be checked. Other temperatures are nearly unchecked, and the cold values can be much lower still, as Si₃N₄'s was at 100 K.", "at_300_k_w_per_m_k": 0.888, "along_x_y_and_z_at_300_k_w_per_m_k": [0.846, 0.901, 0.919], "by_temperature_w_per_m_k": {"100 K": 0.467, "150 K": 0.635, "200 K": 0.748, "250 K": 0.828, "300 K": 0.888, "400 K": 0.971, "500 K": 1.02, "600 K": 1.06}}, "dielectric_response": {"method": "Perturbation theory in r²SCAN+rVV10 by our DFT code, on a shifted 2×2×2 mesh, with the ions' part from the harmonic modes at Γ. One soft mode can dominate that part in a cell.", "known_error": "These weren't themselves checked against measurements. In 356 oxide cells both constants were a median 2% above those of a method in VASP, whose static constant erred by about 25% against measured oxides. That one was 1.6 to 1.8 times too high for five of nine films with much La or Zr, and only 0.4 to 0.6 of the four highest measured constants, those of Nb₂O₅, SrTa₂O₆, LaLuO₃ and a bismuth borate.", "electronic_dielectric_constant": 2.4, "static_dielectric_constant": 7.49, "mean_born_charges_e": {"Al": 2.71, "Ca": 2.36, "Ge": 3.17, "O": -1.67, "Si": 3.19}}, "run_times": ["r²SCAN+rVV10 relaxation, perturbation theory with a field and Allen–Feldman sums in our DFT code (98 atoms): 408 s on 16 vCPUs (AMD EPYC)."]}